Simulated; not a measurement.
{"formula": "RbNi3(CO3)4", "space_group": "R32", "property": "relaxed structure and formation energy", "method": {"name": "r²SCAN+U (U = 2.4 eV on Ni)", "program": "dft", "known_error": "On oxides and halides with a U in our tests, it missed measured formation enthalpies by 0.03 eV per atom and volumes by 1% on average. Its competing phases and elements may have used any of our builds. Put on one zero, their energies agreed within 0.13 meV per atom in nine of ten, but about one magnetic run in fifty ended in another state."}, "notes": ["A learned potential took the relaxation's first steps, and DFT finished it. No distortion of lower symmetry was looked for, except any that an order of spins or orbitals brings, so the crystal may be unstable against one.", "The hull is built from a list of measured and predicted phases of these elements, in the same method. Most of those were relaxed by a learned potential and then loosely by DFT, which in a few left the potential's cell as it was.", "The energies of the metals with a U, and of O₂, F₂ and Cl₂, each have a shift that is fitted to measured formation enthalpies.", "The states at the Fermi level are averaged over about 0.1 eV.", "A label such as C1 counts that element's sites, in the structure's order.", "The formation energy is relative to bcc Rb, Ni's fitted energy, graphite and O₂'s fitted energy.", "Our list of phases has no other structure of this formula, so none was compared.", "r²SCAN+U can choose the wrong magnetic order, or give one to a crystal that really has none."], "caution": "Some of these results are doubtful; see the notes after them.", "values": {"formation_energy_eV_per_atom": -1.455, "energy_above_hull_meV_per_atom": 88, "band_gap_eV": 0.0, "states_at_fermi_level_per_eV_per_atom": 0.26, "unenhanced_sommerfeld_coefficient_mJ_per_K2_per_mol_of_atoms": 0.6, "density_g_per_cm3": 3.92, "volume_Å3_per_atom": 10.63, "magnetic_order": "ferromagnetic", "kind_of_order_is_decided_in_this_method": true, "net_moment_μB_per_formula_unit": 5.0, "dimensions_of_bonding": 3, "is_polar": false, "nearest_neighbours_Å": {"C–O": 1.26, "Ni–O": 1.98, "Rb–O": 2.65}, "neighbours": {"Rb": "6 O at 2.65 Å and 6 C at 3.09 Å [6 more O at 3.18 Å]", "Ni": "6 O (2 at 1.98, 2 at 2.11 and 2 at 2.13 Å) [NiO₆ octahedron, angles 75 to 98°]", "C1": "3 O at 1.29 Å", "C2": "3 O (2 at 1.26 and 1 at 1.31 Å) and 2 Rb at 3.09 Å", "O1 and O2": "1 C at 1.29 to 1.31 Å and 2 Ni at 2.11 to 2.13 Å", "O3": "1 C at 1.26 Å, 1 Ni at 1.98 Å (C–O–Ni 145°) and 1 Rb at 2.65 Å"}, "shortest_distances_of_other_pairs_Å": {"Ni–Ni": 3.37, "Rb–Ni": 3.89}, "lowest_mixture_of_other_formulas": [{"formula": "NiCO3", "space_group": "R-3c", "share_of_atoms": 0.75, "formation_energy_eV_per_atom": -1.506, "structure_is_from": "the Materials Project"}, {"formula": "Rb2C2O5", "space_group": "P2_1", "share_of_atoms": 0.225, "formation_energy_eV_per_atom": -1.837, "structure_is_from": "our own calculations"}, {"formula": "O2", "share_of_atoms": 0.025}], "energy_above_that_mixture_meV_per_atom": 88}, "structure": {"cell": {"a": 9.48, "c": 8.198}, "sites": [["Rb", "3a", 0, 0, 0], ["Ni", "9d", 0.5466, 0, 0], ["C", "3b", 0, 0, 0.5], ["C", "9e", 0.454, 0, 0.5], ["O", "9e", 0.5926, 0, 0.5], ["O", "9e", 0.8643, 0, 0.5], ["O", "18f", 0.0041, 0.2096, 0.2157]], "relaxed_in": "r²SCAN+U (U = 2.4 eV on Ni)", "before_relaxation": {"source": "a calculated one from the Alexandria database", "space_group": "R32", "cell": {"a": 9.594, "c": 8.352}, "sites": [["Rb", "3a", 0, 0, 0], ["Ni", "9d", 0.5464, 0, 0], ["C", "3b", 0, 0, 0.5], ["C", "9e", 0.4544, 0, 0.5], ["O", "9e", 0.5924, 0, 0.5], ["O", "9e", 0.8647, 0, 0.5], ["O", "18f", 0.0042, 0.21, 0.2144]]}}, "notes_on_the_results": {"notes": ["Through its 6 O, Ni shares edges with 2 Ni, and corners with 6 C. Through its 3 O, C1 shares corners with 6 Ni. Through its 3 O, C2 shares corners with 4 Ni. That count leaves out Rb.", "Occupations of the d shells' natural orbitals, out of 1 for each spin, with U = 2.4 eV on Ni: Ni, majority 1.00 × 3, 0.99, 0.97 and minority 1.00 × 3, 0.13, 0.12.", "The electrons with a U may settle in several states, and this is the lowest that a search found in this cell.", "Its Fermi level lies about 0.3 eV below a gap of about 3.1 eV, with 1 hole between them for every 20 atoms. A functional without exact exchange, or a high symmetry, can spread out a carrier that the real crystal traps.", "The crystal comes out as a metal with its U, which suits insulators: a U favours moments, and an order of charges or orbitals that would open a gap can be missed."]}, "run_times": {"relaxation_and_ground_state": ["The learned potential PET-OMat, first guess at the structure, which DFT may not use (20 atoms): 12 s on 4 vCPUs (AMD EPYC).", "r²SCAN+U single point, 6 runs (20 atoms): from 12 s (3×3×3 k-mesh, spin-polarised, light settings) to 65 s (144 k-points, spin-polarised, light settings) on 4 vCPUs (Intel Xeon), summing to 3.4 min.", "r²SCAN+U single point, 12 runs (spin-polarised): from 15 s (40 atoms, 72 k-points, light settings) to 4.4 min (40 atoms, 256 k-points) on 16 vCPUs, summing to 13 min.", "r²SCAN+U search for the lowest filling of the orbitals, 2 runs (20 atoms, 3×3×3 k-mesh, spin-polarised, light settings): 30 s to 2.0 min each on 4 vCPUs (Intel Xeon).", "r²SCAN+U relaxation, 3 runs (spin-polarised): from 57 s (20 atoms, 176 k-points, 6 steps) to 3.7 min (40 atoms, 96 k-points, 6 steps) on 16 vCPUs (Intel Xeon), summing to 7.5 min.", "r²SCAN+U single point with band energies, 2 runs (20 atoms, 8×8×8 k-mesh, spin-polarised): 48 s (bands at 18 k-points) and 54 s (bands at 131 k-points) on 16 vCPUs (Intel Xeon).", "Together these used 6.3 vCPU-hours."]}}